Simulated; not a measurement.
{"formula": "PbFeO(BO3)", "space_group": "Pnma", "property": "the elastic constants, and the bulk, shear and Young's moduli", "method": {"name": "small strains, starting from the crystal as relaxed in PBE+D3", "program": "our DFT code", "run_in": "PBE+D3", "as_run": ["Our DFT code strained the relaxed crystal, in PBE+D3."], "by_quantity": ["bulk modulus: PBE+D3, Hill's mean"], "in_general": "The cell is strained slightly along each independent direction, its atoms are relaxed, and the elastic constants are read from the stresses, in the ground state's own method and magnetic order. The moduli are Hill's means for a dense polycrystal at 0 K. They say how a perfect crystal gives at first, and nothing of when it yields or breaks. Our DFT code, VASP or ABINIT gives the forces and stresses, and our own scripts fit the constants to them. Outside our DFT code they also relax the atoms, and they correct VASP's stress for its cutoff."}, "notes": ["Our DFT code strained the relaxed crystal, in PBE+D3."], "caution": "Some of these results are doubtful; see the notes after them.", "values": {"bulk_modulus_in_GPa": 68, "shear_modulus_in_GPa": 35, "Young's_modulus_in_GPa": 90}, "structure": {"cell": {"a": 6.642, "b": 5.946, "c": 8.77}, "sites": [["Pb", "4c", 0.0245, 0.25, 0.3493], ["Fe", "4a", 0, 0, 0], ["B", "4c", 0.2835, 0.25, 0.7635], ["O", "4c", 0.2063, 0.25, 0.9102], ["O", "4c", 0.3873, 0.25, 0.3989], ["O", "8d", 0.1757, 0.5469, 0.191]], "relaxed_in": "PBE+D3", "starting_structure": "a measured one from the Crystallography Open Database"}, "notes_on_the_results": {"notes": ["Elastic constants in GPa (atoms relaxed under strains of about 1%, x along a and y in the plane of a and b): C₁₁ = 64.4, C₁₂ = 32.1, C₁₃ = 66.6, C₂₂ = 164, C₂₃ = 72.7, C₃₃ = 137, C₄₄ = 63.5, C₅₅ = 46.4, C₆₆ = 30.9.", "A polycrystal, by Hill's mean: bulk modulus 67.6 GPa, shear modulus 35.1 GPa, Young's modulus 89.8 GPa, Poisson's ratio 0.28. The crystal is so anisotropic that the mean is only a rough guide, since Reuss's and Voigt's bounds put the bulk modulus between 56.4 and 78.7 GPa and the shear modulus between 29.2 and 41.1 GPa."], "on_the_method": {"caveats": ["D3's coefficients change steeply with this crystal's size, which may have given it a false cell, energy, modulus or magnetic order."]}}, "run_times": {"this_calculation": ["Our DFT code, PBE+D3 relaxation in a fixed cell for the elastic constants, 7 runs (28 atoms, 630 k-points, spin-polarised): from 93 s (1 step) to 28 min (8 steps) on 16 vCPUs, summing to 82 min.", "Our DFT code, PBE+D3 single point for the elastic constants (28 atoms, 630 k-points, spin-polarised): 1.8 min on 16 vCPUs (AMD EPYC).", "Together these used 22 vCPU-hours."]}}